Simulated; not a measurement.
{"material": "amorphous Sb₁₆Ge₉Se₇₅", "nominal_atomic_percent": {"Ge": 9.0, "Sb": 16.0, "Se": 75.0}, "how_its_cells_were_made": "A learned potential (a NEP) cooled 6 melts of about 100 atoms (starting temperature 1200 K) at 0.7 K/ps, under 0.3 GPa, and another, PET-MAD, annealed them. VASP, in r²SCAN+rVV10 without spin, then relaxed each glass's atoms and volume at 0 K. The melts were cooled under a load, which was chosen to bring six trial glasses near their measured densities. So fast a quench leaves more disorder than a real glass has, and the composition may really crystallise or unmix.", "cell": "Number 3 of 6. One cell's values scatter about the glass's.", "atoms_in_the_cell": {"Ge": 9, "Sb": 16, "Se": 75}, "structure": {"method": "A learned potential's quench, last relaxed in r²SCAN+rVV10 by our DFT code.", "cubic_cell_side_angstrom": 14.458, "positions_angstrom": {"Ge": [[3.04, 8.82, 3.0], [4.46, 9.33, 9.12], [1.94, 0.34, 14.25], [5.88, 3.33, 11.76], [11.2, 14.24, 12.04], [3.39, 7.15, 14.19], [1.76, 1.17, 2.77], [13.21, 6.66, 11.3], [12.11, 8.57, 9.05]], "Sb": [[9.71, 1.69, 9.76], [11.45, 9.0, 5.1], [10.92, 11.46, 14.11], [1.41, 12.42, 4.84], [6.43, 12.09, 9.49], [4.75, 1.99, 8.82], [9.36, 5.42, 4.61], [1.54, 14.25, 10.94], [7.29, 5.05, 8.41], [13.03, 12.7, 7.22], [4.82, 9.66, 12.71], [8.36, 8.66, 10.25], [7.01, 0.08, 5.43], [4.04, 5.83, 5.32], [8.58, 13.31, 2.58], [5.68, 11.14, 3.65]], "Se": [[11.97, 1.79, 11.12], [6.15, 13.18, 14.4], [13.84, 8.86, 3.0], [13.59, 3.39, 5.08], [8.12, 5.11, 0.8], [1.84, 3.53, 2.46], [3.95, 11.43, 10.13], [0.08, 4.78, 3.53], [7.47, 0.71, 0.02], [9.24, 8.77, 6.53], [6.5, 9.96, 7.97], [11.84, 1.97, 7.41], [7.37, 11.43, 0.98], [8.2, 7.79, 4.66], [6.93, 2.09, 1.92], [10.5, 0.38, 6.35], [11.72, 6.5, 4.46], [11.47, 3.09, 1.99], [9.6, 13.91, 8.41], [3.63, 1.08, 1.27], [5.03, 13.36, 7.05], [13.82, 0.67, 7.84], [9.74, 9.56, 2.73], [9.93, 7.74, 12.22], [14.16, 4.84, 14.37], [2.82, 13.05, 12.91], [3.06, 4.99, 13.18], [0.3, 14.28, 1.45], [9.61, 5.04, 7.14], [8.59, 12.39, 5.04], [2.62, 6.4, 8.15], [2.3, 6.91, 1.82], [2.29, 8.91, 13.08], [4.96, 3.85, 13.91], [5.1, 7.83, 10.82], [1.18, 1.82, 12.56], [5.74, 13.8, 3.27], [4.13, 11.51, 5.93], [1.16, 12.26, 7.43], [4.5, 4.28, 10.05], [12.68, 6.51, 13.61], [13.78, 8.89, 10.72], [5.65, 7.74, 14.35], [7.66, 10.72, 11.61], [0.41, 5.02, 10.81], [4.9, 8.3, 4.3], [13.24, 10.14, 14.16], [8.89, 14.32, 11.52], [12.85, 2.91, 0.09], [6.99, 2.61, 7.63], [9.59, 6.89, 1.22], [5.77, 6.7, 7.1], [2.0, 0.54, 5.01], [13.29, 8.95, 7.06], [10.31, 10.09, 9.08], [12.5, 1.79, 3.64], [10.88, 11.61, 2.29], [14.28, 10.82, 1.64], [4.66, 2.43, 4.69], [13.2, 12.69, 4.66], [0.47, 5.54, 8.51], [11.44, 6.35, 9.69], [2.51, 8.78, 7.87], [11.57, 13.97, 14.35], [9.0, 8.66, 14.19], [5.85, 4.4, 4.03], [5.75, 1.06, 11.16], [3.58, 10.92, 2.04], [1.15, 9.01, 4.53], [14.38, 12.51, 11.99], [8.55, 1.74, 3.57], [12.22, 12.35, 10.99], [9.09, 3.72, 13.63], [3.39, 3.38, 6.44], [8.07, 4.39, 11.6]]}}, "density": {"method": "The volume that VASP's r²SCAN+rVV10 gave after the learned potential's quench.", "known_error": "It was about 4% under the measured density in 32 chalcogenide glasses and films.", "g_per_cm3": 4.68}, "thermal_conductivity": {"method": "Calculated by the harmonic theory of Allen and Feldman, in r²SCAN+rVV10 without spin, by our plane-wave PAW DFT code. That relaxed the cell's atoms again at its volume, to 0.003 eV/Å, and found its force constants by perturbation theory, at 300 eV and Γ. They were interpolated to 4×4×4 wavevectors. The long-ranged forces of the Born charges are left out in this cell, where the filled and empty levels at that k-point, which may be a defect's, lie within 0.5 eV, and the levels there are smeared by 0.05 eV. A mode's diffusivity sums its couplings to the others by the heat flux, and we gave that sum's delta function a Gaussian's standard deviation of 0.36 meV, which is four spacings of the lower half of the modes. The modes have Bose–Einstein statistics, and the structure is frozen at every temperature. Anharmonicity, the long free paths of sound waves, any electrons' heat and a film's interfaces are left out.", "known_error": "It usually reads low, and it failed its check on changes. For about 35 chalcogenide glasses and films at room temperature, it gave a median of about 0.75 of the measured value, and 0.6 to 1.15 for eight in ten. Most bulk selenides read about 0.7, as did Ge₂Sb₂Te₅, the best-measured film, while one laboratory's films and two Te-rich glasses mostly read high. It followed the changes among bulk Ge–Ga–Se glasses, but among like tellurides it did worse than assuming none. Other temperatures are unchecked, and many such glasses soften or crystallise below 600 K.", "at_300_k_w_per_m_k": 0.127, "along_x_y_and_z_at_300_k_w_per_m_k": [0.127, 0.113, 0.141], "by_temperature_w_per_m_k": {"100 K": 0.118, "150 K": 0.123, "200 K": 0.125, "250 K": 0.126, "300 K": 0.127, "400 K": 0.128, "500 K": 0.128, "600 K": 0.128}}, "run_times": ["r²SCAN+rVV10 relaxation, perturbation theory and Allen–Feldman sums in our DFT code (100 atoms): 1,320 s on 16 vCPUs (AMD EPYC)."]}